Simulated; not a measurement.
{"film": "amorphous SiOₓ with x = 1.5", "guest": "Cu", "charge": "+1", "method": "Plane-wave PAW DFT in our DFT code, at Γ, in fixed periodic cells with one added atom of the guest. Many starts were proposed by a learned potential, and r²SCAN found every structure here, with a cutoff of 330 eV, coarse grids and a held total spin. Energies are single points at those structures, with a free spin and the program's search for lower electronic states, in r²SCAN, r²SCAN+rVV10 and PBEsol at 570 eV, and in HSE06 and DD-PBE0 at 510 eV. (The cutoffs are smooth, and the program's warnings quote their upper ends, 10% higher.) Another method may prefer another site, spin or path than r²SCAN's. DD-PBE0 is PBE0 with 1/ε∞ of exact exchange, here 0.39. A full shell with a wide gap was tested for a magnetic state only in r²SCAN. There is no spin–orbit coupling, and no thermal or zero-point term. A cell's highest filled and lowest empty Kohn–Sham levels are given where they lie at the guest, shifted for its images, which can put them outside the gap.", "cells": "The film is modelled by 5 periodic cells, with no surface, which were chosen from 12 for a low energy and a wide gap. Each was built from chosen groups, with no dangling bond, by Wooten, Winer and Weaire's bond switching on our own rough springs, at a chosen 2.2 g/cm³, so its chemistry is assumed, and a deposited film has more defects. The learned potential PET-MAD-S 1.6 then relaxed each, with or without a brief anneal, and kept whichever of 60 or more local disturbances lowered it, and r²SCAN+rVV10 relaxed it to zero stress. This record uses 2 of them.", "check_against_measurements": "This film and charge haven't been checked. In the method's main check, which it missed, singly charged ions' barriers in SiO₂ and As₂Se₃ were about a quarter too low. Six looser comparisons were from 56% too low to 31% too high, and four disputed or doubtful measurements were missed by factors of 2 to 9.", "known_errors": "Cells' barriers scatter by a median 21% of their mean. A missed chain leaves a barrier too high, and a missed site too low. Searched twice as hard from another seed, 11 barriers under 2.8 eV moved by a mean of 7% (37% at worst). Higher ones are usually too high: 11 moved by a mean of 12% (39% at worst), mostly downwards. The RPA, at r²SCAN's structures, differed from 113 full shells' barriers by a mean of 4%, and VASP's r²SCAN from 14 barriers by 1%. In cells four times as large, 9 barriers at charge +1 moved by a mean of 1.4%, and 3 other saddles weren't found again. Real films have rarer and deeper traps, and other defects, than a few small cells do.", "film_alone": {"atoms_in_a_cell": {"Si": 44, "O": 66}, "density_g_per_cm3": 2.22, "r²SCAN_permittivity_at_Γ_as_a_median_of_three_cells": {"static": 4.45, "optical": 2.58}, "gap_at_Γ_eV": {"r²SCAN": 3.25, "r²SCAN+rVV10": 3.2, "PBEsol": 2.83, "HSE06": 4.02, "DD-PBE0": 5.84}}, "definitions": "A cell's barrier is the highest top on the lowest chain of hops found that takes the guest from its lowest site to a site at least 10 Å away, and counts from the lowest site. The search, in r²SCAN, pulled the guest from the low sites in many directions, ran elastic bands between some of them, converged the saddles that mattered, and relaxed to both sides of each. The other methods were run only at the first site and r²SCAN's one or two highest tops, so they can miss their own highest. It's that atom's own barrier, with no field and no other defect. The charge is the whole cell's, and the barrier has no correction for its images. The film's strain energy is that of its atoms as they stand, with the guest taken away, over the untouched film. Its lasting change compares the last site with the first, each emptied and relaxed. Two of the film's atoms count as bonded up to 0.33 Å over their covalent radii's sum, unless both are Si, Ge, B or P and they share two or more N, O or C neighbours. A bond is listed as broken or made only if their distance also changes by over 0.5 Å, and a metal's contacts with metals, Si or Ge aren't listed.", "this_charge's_mean_energy_over_the_stablest_at_mid-gap_eV": {"r²SCAN": 0.01, "HSE06": 0.0}, "mean_barrier_eV": {"r²SCAN": 0.82, "r²SCAN+rVV10": 0.81, "PBEsol": 0.83, "HSE06": 0.7, "DD-PBE0": 0.6}, "methods_spread_percent_of_r²SCAN's": 28, "methods_agree_on_the_cells'_order": true, "rates": {"about": "log₁₀ of the rate a second of such a move, from each method's mean barrier, with an assumed prefactor of 10¹³ a second, no field, and the film and the charge unchanged. An error of 0.2 eV is 1.5 powers of ten at 400 °C.", "100 °C": {"r²SCAN": 1.9, "r²SCAN+rVV10": 2.1, "PBEsol": 1.8, "HSE06": 3.5, "DD-PBE0": 4.9, "r²SCAN's_slowest_and_fastest_cells": [0.4, 3.4]}, "400 °C": {"r²SCAN": 6.9, "r²SCAN+rVV10": 6.9, "PBEsol": 6.8, "HSE06": 7.8, "DD-PBE0": 8.5, "r²SCAN's_slowest_and_fastest_cells": [6.0, 7.7]}}, "by_cell": {"cell 1": {"search": "134 pulls and 7 bands met 65 sites and 16 converged saddles, in 4,867 force calls, of which the last 3,692 gained little or nothing.", "barrier_eV": {"r²SCAN": 0.93, "r²SCAN+rVV10": 0.93, "PBEsol": 0.96, "HSE06": 0.87, "DD-PBE0": 0.8, "RPA on r²SCAN's orbitals, at Γ only, with a screening cutoff of 400 eV": 0.79}, "r²SCAN": {"lowest_site": {"film's_bonds_changed": {"broken": {"Si–Si": 1, "Si–O": 1}, "made": {"Si–O": 1}}, "neighbours_Å": "O 2.02, O 2.23, Si 2.28, Si 2.54", "cell's_moment_μB": 0, "lowest_empty_level": {"over_the_film's_valence_edge_eV": 2.1, "share_on_the_guest": 0.21}, "film's_strain_energy_eV": -0.3, "atoms_within_3.6_Å_of_the_guest_xyz": "O -1.36 1.03 1.08; O 0.15 -1.74 -1.39; Si 2.19 0.41 0.46; Si 1.76 -1.46 -1.10; Si -0.41 1.90 2.21; Si 1.49 2.56 1.08; O -1.09 2.30 -1.93; Si -3.05 1.25 0.94; O -0.22 0.88 3.46"}, "highest_top": {"distance_from_the_lowest_site_Å": 7.1, "film's_bonds_changed_since_then": "none", "neighbours_Å": "O 2.08, O 2.12, O 2.22, Si 2.40", "cell's_moment_μB": 0, "lowest_empty_level": {"over_the_film's_valence_edge_eV": 1.96, "share_on_the_guest": 0.27}, "film's_strain_energy_eV": -0.24, "atoms_within_3.6_Å_of_the_guest_xyz": "O 1.07 1.58 0.83; O -1.44 -1.48 0.48; O 0.52 -1.24 -1.76; Si 2.32 0.53 0.33; Si 1.98 -1.45 -1.00; O -2.25 0.06 -1.41; Si -2.65 -0.41 0.11; O -2.50 0.80 1.16; O -0.09 -2.12 2.60; Si -1.18 -2.75 1.55; O 3.10 1.38 -0.77; O 2.03 -2.85 -0.18; Si 0.96 3.18 1.32"}, "hops": [{"top_eV": 0.77, "neighbours_at_the_top_Å": "Si 2.27, O 2.35, O 2.41", "next_site_eV": 0.38, "neighbours_there_Å": "O 2.05, O 2.20, Si 2.32, Si 2.36", "guest_moves_Å": 2.6, "film's_largest_move_Å": 0.2}, {"top_eV": 0.93, "neighbours_at_the_top_Å": "O 2.05, O 2.12, Si 2.98", "next_site_eV": 0.77, "neighbours_there_Å": "O 1.91, O 1.91", "guest_moves_Å": 2.9, "film's_largest_move_Å": 0.4}, {"top_eV": 0.92, "neighbours_at_the_top_Å": "O 1.99, O 2.08, O 2.21, O 2.55", "next_site_eV": 0.6, "neighbours_there_Å": "O 1.94, O 1.95, O 2.52", "guest_moves_Å": 2.3, "film's_largest_move_Å": 0.4, "lesser_sites_passed": 1}, {"top_eV": 0.93, "top_is": "a site with next to no barrier beside it", "neighbours_at_the_top_Å": "O 2.08, O 2.12, O 2.22, Si 2.40", "next_site_eV": 0.56, "neighbours_there_Å": "O 1.96, O 1.96", "guest_moves_Å": 3.3, "film's_largest_move_Å": 0.6, "lesser_sites_passed": 4}, {"top_eV": 0.92, "neighbours_at_the_top_Å": "O 2.12, O 2.17, O 2.24, Si 2.33, Si 2.66", "next_site_eV": 0.49, "neighbours_there_Å": "O 1.86, O 1.87", "guest_moves_Å": 3.3, "film's_largest_move_Å": 0.4, "lesser_sites_passed": 1}], "film's_bonds_changed_at_the_end": "none", "lasting_change_in_the_film_eV": 0.0}}, "cell 2": {"search": "262 pulls and 23 bands met 64 sites and 20 converged saddles, in 7,608 force calls, of which the last 3,844 gained little or nothing.", "barrier_eV": {"r²SCAN": 0.71, "r²SCAN+rVV10": 0.69, "PBEsol": 0.69, "HSE06": 0.53, "DD-PBE0": 0.39}, "r²SCAN": {"lowest_site": {"film's_bonds_changed": {"broken": {"Si–Si": 1}}, "neighbours_Å": "O 1.94, Si 2.23, Si 2.24, O 2.53", "cell's_moment_μB": 0, "film's_strain_energy_eV": 1.41, "atoms_within_3.6_Å_of_the_guest_xyz": "O 1.43 0.74 1.08; Si -2.05 -0.26 -0.84; Si -0.30 -2.21 0.25; O -1.93 1.41 -0.83; Si 1.52 -0.20 2.51; Si 2.76 1.15 0.06; O 1.08 -2.77 -0.35; Si -0.33 -1.64 2.57; O -2.40 -0.83 -2.33; O -1.48 -3.15 -0.33"}, "highest_top": {"distance_from_the_lowest_site_Å": 6.1, "film's_bonds_changed_since_then": {"made": {"Si–Si": 1}}, "neighbours_Å": "O 1.90, O 1.95, O 2.44, Si 2.73", "cell's_moment_μB": 0, "lowest_empty_level": {"over_the_film's_valence_edge_eV": 1.52, "share_on_the_guest": 0.23}, "film's_strain_energy_eV": 0.63, "atoms_within_3.6_Å_of_the_guest_xyz": "O 1.08 -1.17 1.04; O -0.38 0.69 -1.79; O -1.44 -1.55 -1.22; O -0.89 1.76 1.85; Si 2.29 -0.06 1.46; Si -1.75 -0.21 -2.07; Si 0.93 1.78 -1.85; Si 1.88 1.96 0.30; Si 0.95 -2.77 0.58; O -1.41 -0.69 2.63; O -0.63 -3.12 0.69; Si 0.10 2.97 1.36; Si -1.99 -2.65 -0.11; O 1.45 -2.83 -0.96; O -3.02 0.52 -1.41; Si -0.94 0.79 3.19"}, "hops": [{"top_eV": 0.28, "neighbours_at_the_top_Å": "O 1.88, O 1.97, Si 2.58", "next_site_eV": 0.15, "neighbours_there_Å": "O 1.83, O 1.86", "guest_moves_Å": 1.1, "film's_largest_move_Å": 0.5}, {"top_eV": 0.49, "neighbours_at_the_top_Å": "O 1.91, O 2.15, O 2.20", "next_site_eV": 0.3, "neighbours_there_Å": "O 1.89, O 1.91", "guest_moves_Å": 2.5, "film's_largest_move_Å": 0.2, "lesser_sites_passed": 1}, {"top_eV": 0.71, "neighbours_at_the_top_Å": "O 1.90, O 1.95, O 2.44, Si 2.73", "next_site_eV": 0.43, "neighbours_there_Å": "O 2.02, O 2.09, O 2.11, O 2.52, Si 2.83", "guest_moves_Å": 3.9, "film's_largest_move_Å": 0.5, "lesser_sites_passed": 2}, {"top_eV": 0.6, "neighbours_at_the_top_Å": "O 1.95, O 2.15, O 2.20", "next_site_eV": 0.27, "neighbours_there_Å": "O 1.88, O 1.91, O 2.55", "guest_moves_Å": 1.7, "film's_largest_move_Å": 0.3}, {"top_eV": 0.53, "neighbours_at_the_top_Å": "O 1.96, O 2.06, O 2.17, O 2.41", "next_site_eV": 0.3, "neighbours_there_Å": "O 1.88, O 1.89", "guest_moves_Å": 3.1, "film's_largest_move_Å": 0.2, "lesser_sites_passed": 1}], "film's_bonds_changed_at_the_end": {"made": {"Si–Si": 1}}, "lasting_change_in_the_film_eV": 0.0}}}, "run_times": ["further relaxations at one charge, in r²SCAN at the searches' cutoff, in our DFT code, 2 runs (111 atoms): 82 to 88 s each on one H200.", "a stretch of the search for hops, in r²SCAN at the searches' cutoff, in our DFT code, 2 runs (111 atoms): 579 to 893 s each on one H200.", "single points in r²SCAN, with the search for lower states, in our DFT code, 7 runs (110 to 111 atoms): 125 to 475 s each on 8 vCPUs (AMD EPYC).", "single points in r²SCAN, then r²SCAN+rVV10, then PBEsol, with the search for lower states, in our DFT code, 6 runs (111 atoms): 108 to 174 s each on 8 vCPUs (AMD EPYC).", "single points in HSE06, then DD-PBE0, with the search for lower states, in our DFT code, 6 runs (111 atoms): 14 to 27 s each on one H200.", "relaxations of the film with the guest taken out, in r²SCAN at the searches' cutoff, in our DFT code, 2 runs (110 atoms): 253 to 429 s each on 4 vCPUs (AMD EPYC, Intel Xeon).", "single point with r²SCAN, then the RPA, in our DFT code, 3 runs (111 atoms): 53 to 58 s each on one H200.", "bands that could complete a lower chain, in r²SCAN at the searches' cutoff, in our DFT code (111 atoms): 33 s on one H100."]}